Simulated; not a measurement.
{"formula": "Tl2ThI4Br2", "space_group": "C2/m", "property": "band gap", "method": {"name": "HSE06, without phonons or spin–orbit coupling, but for the values that name the coupling", "program": "dft", "known_error": "In our tests on ten halides of Tl or Pb, HSE06 without spin–orbit coupling missed the measured gap by 0.3 eV on average, either way."}, "notes": ["The change that spin–orbit coupling makes to the gap is from HSE06 made self-consistent with it.", "In our tests on five halides of Tl or Pb, HSE06's gap with the coupling was 0.4 to 1.0 eV narrower than the measured one.", "Coordinates of k are in the reciprocal axes of the conventional cell."], "structure": {"cell": {"a": 13.425, "b": 8.23, "c": 8.213, "beta": 126.2}, "sites": [["Tl", "4i", 0.2387, 0, 0.728], ["Th", "2a", 0, 0, 0], ["I", "8j", 0.0531, 0.2591, 0.3115], ["Br", "4i", 0.2499, 0, 0.1509]], "relaxed_in": "r²SCAN+rVV10", "starting_structure": "a calculated one from the Alexandria database"}, "values": {"band_gap_eV": 3.59, "gap_type": "indirect", "valence_top_at": "Γ", "conduction_bottom_at": "zone-boundary point k = (1, 0, 0)", "least_direct_gap_eV": 3.8, "least_direct_gap_at": "zone-boundary point k = (1, 0, 0)", "band_gap_with_spin_orbit_eV": 3.2, "least_direct_gap_with_spin_orbit_eV": 3.35}, "ground_state": {"method": "r²SCAN+rVV10", "program": "dft", "energy_above_hull_meV_per_atom": 41, "band_gap_eV": 3.09, "band_gap_with_spin_orbit_eV": 2.71, "magnetic_order": "none"}, "run_times": {"this_property": ["HSE06 single point with band energies, 2 runs (9 atoms): 16 s (12 k-points, bands at 1 k-point) and 31 s (16 k-points, bands at 5 k-points) on 16 vCPUs (Intel Xeon).", "HSE06+SOC single point with band energies (9 atoms, 12 k-points, bands at 1 k-point): 1.8 min on 16 vCPUs (Intel Xeon).", "Together these used 42 vCPU-minutes."]}}